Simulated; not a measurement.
{"material": "amorphous Sn₅₆In₂₄Si₁₂W₈ oxide", "nominal_atomic_percent": {"In": 8.11, "O": 66.22, "Si": 4.05, "Sn": 18.92, "W": 2.7}, "how_its_cells_were_made": "The learned potential PET-MAD-S 1.6 cooled 6 melts of about 100 atoms (starting temperature 3200 to 3800 K) at 69 to 83 K/ps, with its pressure corrected to DFT's, to 45% of their starting temperature, and then to 300 K in a few ps. VASP, in r²SCAN+rVV10 without spin, then relaxed each glass's atoms and volume at 0 K. Springs kept the hot anions from pairing. So fast a quench leaves more disorder than a real glass has, and the composition may really crystallise or unmix.", "cells": 6, "density": {"method": "The volume that VASP's r²SCAN+rVV10 gave after the learned potential's quench.", "known_error": "It was 4% from the measured density (root mean square) in 45 oxide glasses and dense films.", "g_per_cm3": 6.13}, "thermal_conductivity": {"method": "Calculated by the harmonic theory of Allen and Feldman, in r²SCAN+rVV10 without spin, by our plane-wave PAW DFT code. That relaxed each cell's atoms again at its volume, to 0.003 eV/Å, and found its force constants by perturbation theory, at 500 eV and Γ. They were interpolated to 4×4×4 wavevectors, with the long-ranged forces of the Born charges. A mode's diffusivity sums its couplings to the others by the heat flux, and we gave that sum's delta function a Gaussian's standard deviation of 1.1 to 1.2 meV, which is four spacings of the lower half of the modes. The modes have Bose–Einstein statistics, and the structure is frozen at every temperature. Anharmonicity, the long free paths of sound waves, any electrons' heat and a film's interfaces are left out.", "known_error": "It usually reads low, and it failed its check on films. For about 55 bulk oxide glasses at room temperature, it gave a median 0.8 of the measured value, and 0.65 to 1.1 for eight in ten. About a quarter of those were measured as diffusivities, which we multiplied by our own heat capacities. For 19 oxide and nitride films the median was 0.8 too, but that range was 0.5 to 1.6, and it predicted the changes between one laboratory's films no better than assuming none. In–Zn and In–Ga–Zn oxides read 0.45 to 0.75, and no oxide of Hf or Zr could be checked. Other temperatures are nearly unchecked, and the cold values can be much lower still, as Si₃N₄'s was at 100 K.", "numerical_tests": "In tests on three to fourteen oxide cells each, other k-points, a higher cutoff or HSE06 moved the value at 300 K by under 2%. Twice the atoms moved Al₂O₃'s by 2%, and SiO₂'s by −1 ± 8%. VASP's force constants, with our own sum, agreed within 3% in two cells.", "cautions": ["Some of these results are doubtful; see the notes after them."], "at_300_k_w_per_m_k": 0.673, "its_standard_error_over_the_cells": 0.02, "by_cell_at_300_k_w_per_m_k": {"1": 0.613, "2": 0.66, "3": 0.682, "4": 0.707, "5": 0.721, "6": 0.655}, "thermal_diffusivity_at_300_k_mm2_per_s": 0.29, "by_temperature_w_per_m_k": {"100 K": 0.383, "150 K": 0.5, "200 K": 0.58, "250 K": 0.634, "300 K": 0.673, "400 K": 0.721, "500 K": 0.747, "600 K": 0.763}, "notes_on_the_results": {"cautions": ["In cell 5, some interpolated modes away from Γ are imaginary, and are left out."]}}, "minimum_thermal_conductivity": {"method": "Cahill and Pohl's formula, for comparison, with the speeds of sound from Voigt's averages of VASP's r²SCAN+rVV10 elastic constants. For those a learned potential proposed how the ions follow a strain.", "known_error": "For about 75 oxides and nitrides, the value at 300 K was a median 1.0 times the measured one, and 0.7 to 1.6 for eight in ten. Such cells' Young's moduli average about a fifth under the measured ones, so the speeds are probably a tenth low.", "longitudinal_and_transverse_speeds_km_per_s": [4.75, 2.46], "at_300_k_w_per_m_k": 0.88, "at_high_temperature_w_per_m_k": 0.97}, "thermodynamics": {"method": "Our harmonic sums over the same r²SCAN+rVV10 modes of our DFT code, at constant volume.", "known_error": "They weren't checked against measurements. They leave out anharmonicity, expansion, the glass transition and the configurational entropy.", "heat_capacity_j_per_g_k": {"100 K": 0.162, "150 K": 0.239, "200 K": 0.298, "250 K": 0.344, "300 K": 0.378, "400 K": 0.424, "500 K": 0.451, "600 K": 0.468}, "vibrational_entropy_at_300_k_j_per_k_and_mole_of_atoms": 19.9, "zero_point_energy_mev_per_atom": 72.1}, "vibrations": {"method": "Our sums over the same harmonic r²SCAN+rVV10 modes and Allen–Feldman diffusivities of our DFT code, with the cells pooled. A participation ratio is 1 where all atoms share a mode's energy equally.", "known_error": "They weren't checked against measurements. In four cells of various glasses, VASP's wavenumbers agreed within about 5 cm⁻¹ (root mean square). So small a cell describes the lowest band poorly, and overstates a localised mode's participation ratio.", "columns": ["per cent of the modes", "their mean diffusivity in mm²/s", "per cent of the conductivity at 300 K", "their mean participation ratio at Γ", "per cent of the infrared intensity at Γ, by the Born charges of every cell"], "by_wavenumber_per_cm": {"0 to 100": [9.7, 0.544, 24.5, 0.25, 1.0], "100 to 200": [19.2, 0.371, 32.0, 0.34, 5.7], "200 to 300": [16.2, 0.259, 17.6, 0.37, 12.2], "300 to 400": [11.7, 0.197, 8.6, 0.3, 12.3], "400 to 500": [12.3, 0.197, 7.8, 0.26, 15.5], "500 to 600": [10.2, 0.189, 5.2, 0.22, 15.1], "600 to 700": [7.5, 0.161, 2.7, 0.14, 11.2], "700 to 800": [5.3, 0.087, 0.8, 0.08, 7.8], "800 to 900": [3.4, 0.084, 0.4, 0.06, 7.7], "900 to 1000": [3.1, 0.071, 0.2, 0.06, 7.6], "1000 to 1100": [1.3, 0.064, 0.1, 0.04, 3.8], "1100 to 1200": [0.1, 0.008, 0.0, 0.02, 0.1]}}, "dielectric_response": {"method": "Perturbation theory in r²SCAN+rVV10 by our DFT code, on a shifted 2×2×2 mesh, with the ions' part from the harmonic modes at Γ. One soft mode can dominate that part in a cell, so these are medians over every cell.", "known_error": "These weren't themselves checked against measurements. In 356 oxide cells both constants were a median 2% above those of a method in VASP, whose static constant erred by about 25% against measured oxides. That one was 1.6 to 1.8 times too high for five of nine films with much La or Zr, and only 0.4 to 0.6 of the four highest measured constants, those of Nb₂O₅, SrTa₂O₆, LaLuO₃ and a bismuth borate.", "electronic_dielectric_constant": 4.03, "static_dielectric_constant": 13.8, "mean_born_charges_e": {"In": 3.38, "O": -2.02, "Si": 3.41, "Sn": 4.08, "W": 5.32}}, "run_times": ["r²SCAN+rVV10 relaxation, perturbation theory with a field and Allen–Feldman sums in our DFT code, 6 runs (97 to 101 atoms): 608 to 747 s each on 16 vCPUs (AMD EPYC)."]}